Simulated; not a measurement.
{"material": "amorphous SiO₂/largely crystalline HfO₂ with an oxide layer of 75% Sn and 25% Ti", "family": "dipole layers between amorphous silica and largely crystalline hafnia", "design": {"dopant": "Ti", "codopant": "Sn", "share": 75}, "added_cations_1e14_per_cm2": {"Sn": 5.44, "Ti": 1.81}, "method": "Learned potentials made this structure. NEP89 quenched the two films, and PET-MAD relaxed them, and then, with every mass set to 25 u, melted the middle of the stack at 5000 K, held it at 3200 K for 4.5 ps, cooled it to 1400 K in 9 ps and then to 100 K, and relaxed it. r²SCAN at 500 eV (PAW, Γ point, dipole correction) then relaxed it for up to 12 steps, towards 0.12 eV/Å. Atoms tagged 0 stayed where the potentials put them, and those tagged 2 moved as one body. The undoped stacks' and crystalline oxides' values were calculated beforehand in the DFT code, with the same PAW files. A threshold shift is the vacuum step of a blank, which is the same stack with a layer of HfO₂, less this stack's.", "check_against_measurements": "This method missed its check: for six elements, differences between mean shifts were 0.32 V off, where 0.25 was allowed and predicting no change gives 0.44. That supports a large change's direction, and not its size. The other quantities are unchecked. No measured shift was compared for Sn. Measured with Ti alone, in other stacks: about +0.25 V for 1 nm of its oxide (Maeng et al., Applied Physics Letters 96, 082905, 2010).", "limits": "There is no silicon channel, gate metal or fixed charge, and the layer was put at the interface by hand. The potentials have no explicit long-range electrostatics. PET-MAD's energies favour large dipoles more than r²SCAN's do, so it probably exaggerates differences between layers. The slab's free faces can set its gap. The melt's height is fixed by an assumed volume for each oxide, which the added thickness mostly repeats.", "note": "This is one small glass. Its step scatters from glass to glass by 0.6 to 1.2 V, depending on the layer, so only the mean of many is a prediction. A state's shares are as the DFT code divides it among the atoms, and another division would give other shares.", "zero_of_the_shifts": "The blank only adds HfO₂ to HfO₂, which should shift nothing, yet its vacuum step lies 0.26 ± 0.05 V from that of the stack with no layer, for an unknown cause. So the zero of these shifts is unsure by about that much, and those from the blank were mostly more negative than the measured ones. This layer's mean shift is negative from the blank and positive from the stack with no layer, so the calculation doesn't show which way it moves a threshold.", "threshold_shift_of_all_cells_V": {"mean": -0.177, "standard_error": 0.064, "cells": 120, "mean_from_the_stack_with_no_layer": 0.059}, "r2SCAN": {"vacuum_step_hafnia_less_silica_eV": -0.694, "slab_gap_eV": 3.018, "highest_filled_state_shares": {"Si": 0.0, "O": 0.95, "Hf": 0.05, "Sn": 0.0, "Ti": 0.0}, "lowest_empty_state_shares": {"Si": 0.03, "O": 0.57, "Hf": 0.04, "Sn": 0.34, "Ti": 0.02}, "threshold_shift_V": -0.702, "largest_force_left_eV_per_angstrom": 0.079, "dopants": {"Sn": {"effective_coordination_number": 5.19, "oxygen_bond_angstrom": 2.037, "share_of_its_oxygens_on_Si": 0.12, "share_of_its_oxygens_on_Hf": 0.69}, "Ti": {"effective_coordination_number": 4.13, "oxygen_bond_angstrom": 1.847, "share_of_its_oxygens_on_Si": 0.22, "share_of_its_oxygens_on_Hf": 0.33}}, "Si_O_Si_bridges": 44, "oxygens_on_one_Si": 8, "O_O_bonds": 0}, "structure_from_the_learned_potentials": {"cell_angstrom": [10.5, 10.5, 29.0], "elements": "Si O O Si O O O O O O O O O O Si O O O O Si O Si O Si O O O Si O O Si O Si Si O O O O O Si O O Si Si Si Si Si O O O O O O Si Si O O O Si Si Si Si O O O O O O Si Si O O O O Hf O O Hf Hf O O Hf O O O O O Hf Hf O O Hf Hf O O Hf O O O O O Hf O O O Hf Hf Hf O O Hf O O O Hf O O O O O O O O Hf O Hf Hf Hf Hf O O O O O O O O Hf Hf Hf Hf O O O Sn O O Sn Sn Sn Ti O O O O O O O O O O O O O Sn Ti O Sn", "tags": "100111110011010010000000101011011001100100010100000110010011110011111001221221222221111112221121211121212221121212221122112211212111221212221111111111111111111111111111", "positions_angstrom": [[5.504, 5.077, 9.743], [6.033, 1.217, 6.171], [3.886, 8.082, 8.487], [3.527, 3.186, 14.274], [9.933, 0.649, 9.823], [3.315, 7.475, 11.368], [9.189, 0.063, 12.443], [6.874, 4.281, 10.082], [4.447, 2.524, 7.898], [1.002, 2.716, 5.135], [3.541, 2.986, 12.602], [3.033, 1.859, 15.053], [8.086, 0.843, 7.857], [1.449, 7.914, 9.597], [3.244, 1.565, 8.428], [6.092, 9.52, 7.704], [5.598, 7.919, 12.623], [9.304, 9.105, 7.906], [6.905, 5.936, 5.9], [1.547, 9.244, 5.738], [5.449, 5.414, 8.15], [9.769, 4.477, 8.367], [0.288, 3.91, 7.267], [2.596, 6.413, 5.861], [0.82, 0.431, 13.928], [10.462, 9.365, 5.459], [7.887, 10.027, 10.145], [6.982, 0.121, 6.874], [5.026, 3.543, 14.788], [4.204, 4.31, 10.349], [2.14, 1.703, 5.749], [9.416, 4.398, 11.45], [4.882, 7.834, 11.153], [4.805, 9.402, 8.674], [7.857, 9.764, 5.805], [9.017, 3.302, 9.137], [1.261, 9.058, 11.928], [8.753, 5.523, 7.677], [1.642, 5.239, 5.263], [3.118, 3.296, 11.052], [5.622, 3.816, 5.999], [9.032, 7.354, 5.842], [8.516, 5.862, 6.113], [8.756, 0.626, 11.019], [4.952, 2.414, 6.347], [9.724, 0.869, 13.76], [9.152, 8.893, 6.271], [4.192, 6.049, 5.842], [2.104, 0.169, 5.197], [2.278, 7.878, 5.156], [9.487, 4.816, 5.252], [2.982, 2.031, 9.983], [8.901, 0.369, 15.022], [5.515, 5.344, 6.514], [2.284, 7.912, 8.239], [3.047, 9.472, 13.787], [2.138, 6.531, 7.416], [2.01, 1.713, 7.385], [8.881, 10.338, 8.852], [1.723, 7.712, 11.17], [0.427, 5.015, 10.968], [8.232, 3.546, 10.532], [3.814, 0.082, 8.265], [1.738, 9.137, 7.342], [0.158, 5.326, 9.418], [8.025, 2.082, 11.185], [5.631, 6.506, 10.533], [5.38, 9.016, 16.303], [1.464, 9.472, 13.489], [0.465, 4.179, 5.677], [3.65, 2.209, 5.4], [5.15, 9.186, 10.27], [7.391, 10.104, 23.799], [2.143, 3.092, 23.816], [8.052, 8.746, 19.866], [2.144, 10.097, 23.804], [4.587, 6.589, 23.865], [5.017, 4.754, 19.329], [6.016, 3.093, 22.325], [9.831, 3.096, 23.862], [7.391, 3.1, 23.792], [0.771, 10.098, 22.333], [9.832, 6.6, 23.856], [0.592, 8.409, 14.34], [8.795, 0.174, 19.825], [8.774, 6.84, 19.983], [6.169, 3.218, 20.3], [8.658, 10.104, 16.815], [8.089, 4.918, 19.438], [2.143, 6.6, 23.815], [4.587, 3.087, 23.86], [0.773, 3.099, 22.342], [1.686, 4.753, 19.645], [8.724, 2.727, 19.358], [10.156, 4.847, 22.047], [3.111, 1.516, 19.86], [2.179, 8.345, 21.853], [3.617, 10.066, 20.072], [6.356, 10.105, 20.225], [6.648, 8.38, 18.476], [7.428, 8.347, 21.848], [9.746, 7.132, 14.849], [10.154, 8.349, 22.041], [0.991, 6.699, 20.219], [2.182, 4.85, 21.86], [8.686, 8.348, 23.43], [3.435, 1.34, 23.438], [7.077, 1.54, 19.521], [2.564, 10.052, 16.469], [7.429, 4.855, 21.844], [2.262, 8.59, 19.77], [4.586, 10.09, 23.863], [6.243, 6.052, 20.102], [9.832, 10.098, 23.856], [8.682, 1.348, 23.427], [7.426, 1.348, 21.841], [4.898, 1.315, 18.757], [3.365, 6.045, 19.459], [10.155, 1.351, 22.043], [4.9, 1.341, 22.041], [7.136, 0.487, 17.699], [5.05, 5.826, 17.368], [4.905, 4.844, 22.05], [3.435, 8.339, 23.438], [6.43, 3.805, 18.037], [8.814, 4.184, 13.685], [8.683, 4.847, 23.43], [10.192, 6.866, 18.396], [6.017, 10.093, 22.33], [0.923, 2.902, 20.261], [3.135, 7.346, 15.633], [6.996, 4.47, 12.741], [2.179, 1.352, 21.853], [4.903, 8.341, 22.047], [2.03, 4.977, 17.516], [7.393, 6.599, 23.809], [9.314, 8.698, 18.214], [0.774, 6.598, 22.338], [6.022, 6.594, 22.335], [3.438, 4.841, 23.443], [10.354, 1.356, 19.314], [3.865, 8.352, 18.404], [7.97, 3.949, 15.397], [0.017, 6.27, 16.468], [1.607, 1.292, 16.337], [0.949, 10.157, 20.158], [10.274, 0.701, 17.353], [6.209, 4.342, 16.128], [6.579, 6.32, 13.162], [5.186, 9.837, 18.462], [3.65, 9.045, 15.479], [8.515, 6.542, 13.393], [0.584, 3.006, 16.097], [10.142, 4.894, 18.97], [7.941, 5.981, 17.662], [8.266, 8.226, 15.834], [0.852, 6.419, 11.668], [6.202, 6.214, 15.136], [9.661, 2.426, 13.467], [1.62, 3.952, 11.147], [1.467, 7.825, 18.055], [3.45, 3.507, 19.798], [10.459, 5.201, 14.284], [2.549, 4.429, 14.705], [3.15, 6.686, 17.489], [1.088, 4.65, 15.774], [1.89, 1.561, 18.329], [6.644, 7.328, 16.788]]}, "structure_after_r2SCAN": {"cell_angstrom": [10.5, 10.5, 29.0], "elements": "Si O O Si O O O O O O O O O O Si O O O O Si O Si O Si O O O Si O O Si O Si Si O O O O O Si O O Si Si Si Si Si O O O O O O Si Si O O O Si Si Si Si O O O O O O Si Si O O O O Hf O O Hf Hf O O Hf O O O O O Hf Hf O O Hf Hf O O Hf O O O O O Hf O O O Hf Hf Hf O O Hf O O O Hf O O O O O O O O Hf O Hf Hf Hf Hf O O O O O O O O Hf Hf Hf Hf O O O Sn O O Sn Sn Sn Ti O O O O O O O O O O O O O Sn Ti O Sn", "tags": "100111110011010010000000101011011001100100010100000110010011110011111001221221222221111112221121211121212221121212221122112211212111221212221111111111111111111111111111", "positions_angstrom": [[5.506, 5.066, 9.736], [6.033, 1.217, 6.171], [3.886, 8.082, 8.487], [3.596, 3.164, 14.237], [9.956, 0.665, 9.793], [3.352, 7.451, 11.364], [9.295, 0.048, 12.41], [6.859, 4.243, 10.067], [4.447, 2.524, 7.898], [1.002, 2.716, 5.135], [3.577, 2.964, 12.569], [3.136, 1.827, 15.012], [8.086, 0.843, 7.857], [1.47, 7.925, 9.61], [3.244, 1.565, 8.428], [6.092, 9.52, 7.704], [5.658, 7.88, 12.608], [9.304, 9.105, 7.906], [6.905, 5.936, 5.9], [1.547, 9.244, 5.738], [5.449, 5.414, 8.15], [9.769, 4.477, 8.367], [0.288, 3.91, 7.267], [2.596, 6.413, 5.861], [0.9, 0.392, 13.964], [10.462, 9.365, 5.459], [7.917, 10.04, 10.157], [6.982, 0.121, 6.874], [5.088, 3.542, 14.748], [4.193, 4.318, 10.328], [2.14, 1.703, 5.749], [9.444, 4.391, 11.431], [4.917, 7.817, 11.149], [4.805, 9.402, 8.674], [7.857, 9.764, 5.805], [9.008, 3.31, 9.137], [1.321, 9.04, 11.962], [8.753, 5.523, 7.677], [1.642, 5.239, 5.263], [3.128, 3.29, 11.039], [5.622, 3.816, 5.999], [9.032, 7.354, 5.842], [8.516, 5.862, 6.113], [8.809, 0.634, 11.016], [4.952, 2.414, 6.347], [9.812, 0.839, 13.742], [9.152, 8.893, 6.271], [4.192, 6.049, 5.842], [2.104, 0.169, 5.197], [2.278, 7.878, 5.156], [9.487, 4.816, 5.252], [2.985, 2.021, 9.979], [8.952, 0.336, 14.976], [5.515, 5.344, 6.514], [2.284, 7.912, 8.239], [3.156, 9.457, 13.779], [2.138, 6.531, 7.416], [2.01, 1.713, 7.385], [8.89, 10.344, 8.85], [1.762, 7.703, 11.178], [0.447, 5.013, 10.953], [8.231, 3.551, 10.543], [3.814, 0.082, 8.265], [1.738, 9.137, 7.342], [0.168, 5.328, 9.406], [8.066, 2.082, 11.199], [5.653, 6.498, 10.504], [5.549, 8.981, 16.267], [1.569, 9.443, 13.52], [0.465, 4.179, 5.677], [3.65, 2.209, 5.4], [5.168, 9.173, 10.265], [7.628, 10.081, 23.756], [2.38, 3.07, 23.774], [8.236, 8.704, 19.818], [2.38, 10.075, 23.762], [4.823, 6.567, 23.823], [5.208, 4.714, 19.3], [6.252, 3.07, 22.282], [10.067, 3.074, 23.82], [7.627, 3.078, 23.75], [1.007, 10.076, 22.29], [10.069, 6.578, 23.814], [0.717, 8.377, 14.385], [8.996, 0.133, 19.776], [8.965, 6.805, 19.944], [6.42, 3.215, 20.256], [8.8, 10.05, 16.772], [8.275, 4.879, 19.424], [2.38, 6.578, 23.772], [4.823, 3.065, 23.818], [1.009, 3.077, 22.299], [1.873, 4.713, 19.609], [8.914, 2.676, 19.27], [10.392, 4.825, 22.004], [3.276, 1.48, 19.806], [2.416, 8.323, 21.81], [3.816, 10.031, 20.008], [6.552, 10.073, 20.182], [6.806, 8.337, 18.45], [7.664, 8.325, 21.805], [9.854, 7.082, 14.804], [10.391, 8.326, 21.998], [1.198, 6.672, 20.176], [2.419, 4.828, 21.817], [8.922, 8.326, 23.387], [3.672, 1.318, 23.395], [7.264, 1.505, 19.475], [2.712, 10.014, 16.442], [7.666, 4.833, 21.801], [2.45, 8.558, 19.72], [4.823, 10.068, 23.82], [6.432, 6.026, 20.062], [10.069, 10.076, 23.813], [8.919, 1.325, 23.384], [7.663, 1.326, 21.798], [5.086, 1.283, 18.724], [3.55, 5.992, 19.4], [10.391, 1.329, 22.0], [5.136, 1.319, 21.999], [7.311, 0.437, 17.666], [5.208, 5.782, 17.328], [5.141, 4.822, 22.007], [3.672, 8.317, 23.396], [6.54, 3.726, 17.975], [8.89, 4.129, 13.662], [8.919, 4.825, 23.387], [10.372, 6.825, 18.358], [6.253, 10.071, 22.288], [1.13, 2.851, 20.212], [3.317, 7.315, 15.586], [7.079, 4.456, 12.685], [2.416, 1.33, 21.81], [5.14, 8.319, 22.005], [2.16, 4.953, 17.472], [7.629, 6.577, 23.766], [9.476, 8.642, 18.159], [1.01, 6.576, 22.295], [6.258, 6.572, 22.293], [3.675, 4.819, 23.4], [10.534, 1.328, 19.261], [4.035, 8.315, 18.347], [8.033, 3.845, 15.351], [0.125, 6.227, 16.42], [1.726, 1.238, 16.292], [1.171, 10.148, 20.102], [10.439, 0.622, 17.292], [6.294, 4.295, 16.094], [6.674, 6.3, 13.14], [5.356, 9.801, 18.44], [3.814, 9.019, 15.456], [8.605, 6.523, 13.339], [0.694, 2.957, 16.07], [10.325, 4.858, 18.949], [8.088, 5.924, 17.634], [8.398, 8.169, 15.796], [0.882, 6.411, 11.661], [6.347, 6.169, 15.106], [9.775, 2.394, 13.438], [1.635, 3.947, 11.132], [1.644, 7.78, 18.006], [3.645, 3.458, 19.755], [10.516, 5.144, 14.258], [2.609, 4.403, 14.652], [3.31, 6.645, 17.437], [1.174, 4.608, 15.756], [2.064, 1.559, 18.253], [6.793, 7.277, 16.772]]}, "run_times": ["melt and quench of 2 cells with the learned potential PET-MAD, 64 runs (168 atoms): 2,033 to 5,583 s each on 4 vCPUs (AMD EPYC, Intel Xeon).", "r²SCAN relaxation, 127 runs (168 atoms): 109 to 1,089 s each on 16 vCPUs (AMD EPYC, Intel Xeon).", "HSE06 single point, 3 runs (168 atoms): 490 to 1,494 s each on 16 vCPUs (AMD EPYC, Intel Xeon)."]}